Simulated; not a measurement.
{"formula": "NbCr2", "space_group": "Fd-3m", "property": "surface energy and work function", "of": {"face": "(1 1 1)", "terminations": ["3 Cr, with Nb at 1.50 Å beneath it as cut", "Nb, with Cr at 0.50 Å beneath it as cut"]}, "method": {"name": "r²SCAN on a slab", "program": "dft", "known_error": "In our r²SCAN tests, work functions were 0.2 eV too low on average and up to 0.7 (37 faces of 16 crystals), and five elements' mean surface energies within 21% of measurement; compounds' are untested."}, "notes": ["The slab has no spin, so any moment that Cr would take up at the face is left out.", "The surface stress is rough: in our test on one face of a metal, it went from 0.8 to 1.9 N/m with the mesh and the thickness.", "The cut breaks 43.5 Nb–Cr (2.87 Å), 14.5 Cr–Cr (2.44 Å) and 4.8 Nb–Nb (2.99 Å) bonds per nm², for the two new faces together.", "The slab's two sides differ, so its energy and stress are their means, and any pair of numbers is in the order of the terminations.", "The slab is bare and stoichiometric. A learned potential (PET-OMat) chose its cut and starting positions, from which r²SCAN relaxed it, with its middle held. A reconstruction may have been missed, and no other thickness was tried.", "The remaining notes are on the crystal's structure and ground state.", "r²SCAN puts the magnetic metals Cr, Fe and Co too low in energy beside many of their compounds, so one that has been made can seem unstable, most of all where that element is among its competing phases."], "structure": {"origin_choice": 2, "cell": {"a": 6.914}, "sites": [["Nb", "8a", 0.125, 0.125, 0.125], ["Cr", "16d", 0.5, 0.5, 0.5]], "relaxed_in": "r²SCAN", "starting_structure": "a measured one from the Crystallography Open Database", "slab": {"atoms": 24, "thickness_A": 16.0, "surface_cell": {"a": 4.89, "b": 4.89, "gamma": 120.0}}}, "values": {"mean_surface_energy_J_per_m2": 3.46, "work_function_eV": [5.03, 4.1], "mean_tensile_surface_stress_averaged_over_directions_N_per_m": 2.5, "outer_atoms_move_out_from_slab_middle_A": [{"Cr": -0.09}, {"Nb": -0.2}]}, "ground_state": {"method": "r²SCAN", "program": "dft", "energy_above_hull_meV_per_atom": 151, "magnetic_order": "none"}, "notes_on_the_results": {"notes": ["Another cut of this face gives 3.4 J/m²."]}, "run_times": {"this_property": ["The learned potential PET-OMat, first guess at the structure, which DFT may not use (6 atoms): 11 s on 4 vCPUs (Intel Xeon).", "The learned potential PET-OMat, screening and relaxations of candidate slabs, 4 runs (at most 112 atoms): from 42 s (1 face) to 2.9 min (7 faces) on 16 vCPUs (AMD EPYC), summing to 5.7 min.", "r²SCAN relaxation in a fixed cell, 7 runs (cell with vacuum): from 1.8 min (24 atoms, 64 k-points, 6 steps) to 36 min (60 atoms, 24 k-points, 8 steps) on 16 vCPUs, summing to 96 min.", "r²SCAN single point, 10 runs: from 41 s (24 atoms, 144 k-points, cell with vacuum) to 8.2 min (60 atoms, 48 k-points, cell with vacuum) on 16 vCPUs, summing to 26 min.", "r²SCAN single point, 3 runs (6 atoms): from 59 s (2,736 k-points) to 3.5 min (2,592 k-points) on 4 vCPUs, summing to 5.7 min.", "Together these used 35 vCPU-hours.", "These runs were for 7 cuts of its faces together."]}}